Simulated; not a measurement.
{"formula": "Rb2Cd2Be3F12", "space_group": "P2_13", "property": "relaxed structure and formation energy", "method": {"name": "r²SCAN", "program": "dft", "known_error": "On oxides and halides in our tests, it missed measured formation enthalpies by 0.07 eV per atom and volumes by 1% on average. Its competing phases and elements may have used any of our builds. Put on one zero, their energies agreed within 0.13 meV per atom in nine of ten, but about one magnetic run in fifty ended in another state."}, "notes": ["The hull is built from a list of measured and predicted phases of these elements, in the same method. Most of those were relaxed by a learned potential and then loosely by DFT, which in a few left the potential's cell as it was.", "A label such as Rb1 counts that element's sites, in the structure's order.", "The formation energy is relative to bcc Rb, hcp Cd, hcp Be and F₂ molecules.", "Our list of phases has no other structure of this formula, so none was compared.", "The gap of a halide in r²SCAN is typically 25 to 35% too narrow, by our tests."], "values": {"formation_energy_eV_per_atom": -3.116, "energy_above_hull_meV_per_atom": 7, "cohesive_energy_eV_per_atom": 4.46, "band_gap_eV": 6.13, "gap_is_direct": false, "least_direct_gap_eV": 6.15, "density_g_per_cm3": 3.85, "volume_Å3_per_atom": 14.79, "magnetic_order": "none", "dimensions_of_bonding": 3, "is_polar": false, "nearest_neighbours_Å": {"Be–F": 1.54, "Cd–F": 2.21, "Rb–F": 2.94}, "neighbours": {"Rb1": "12 F at 2.97 to 3.37 Å and 3 Be at 3.38 Å [3 more F at 3.60 Å]", "Rb2": "9 F (3 at 2.94, 3 at 3.00 and 3 at 3.20 Å) [3 more F at 3.65 Å]", "Cd1 and Cd2": "6 F at 2.21 to 2.23 Å [CdF₆ octahedron, angles 81 to 102°]", "Be": "4 F (1 at 1.54 and 3 at 1.55 Å) [BeF₄ tetrahedron]", "F1": "1 Be at 1.54 Å, 1 Cd at 2.21 Å and 1 Rb at 2.97 Å", "F2 and F3": "1 Be at 1.55 Å, 1 Cd at 2.23 Å and 2 Rb at 3.00 to 3.20 Å", "F4": "1 Be at 1.55 Å, 1 Cd at 2.22 Å and 2 Rb at 2.94 and 3.37 Å"}, "shortest_distances_of_other_pairs_Å": {"Cd–Be": 3.34, "Rb–Cd": 3.98}, "lowest_mixture_of_other_formulas": [{"formula": "RbBe2F5", "space_group": "P1", "share_of_atoms": 0.421, "formation_energy_eV_per_atom": -3.434, "structure_is_from": "the Materials Project"}, {"formula": "CdF2", "space_group": "Fm-3m", "share_of_atoms": 0.316, "formation_energy_eV_per_atom": -2.495, "structure_is_from": "the Materials Project"}, {"formula": "RbBeF3", "space_group": "Pnma", "share_of_atoms": 0.263, "formation_energy_eV_per_atom": -3.378, "structure_is_by_analogy": true}], "energy_above_that_mixture_meV_per_atom": 7}, "measured": ["Measured at an unlisted temperature: a = 10.385 Å (Materials Research Bulletin 4, 601, 1969; COD 1528265). The relaxed volume is 0.3% larger. In the measured cell, the relaxed fractional coordinates put every atom within 0.29 Å of its measured place. One Rb atom's 3 nearest Be in the measured crystal lie at a mean of 3.56 Å, and in the relaxed one the same atoms lie at a mean of 3.38 Å. One Cd atom's 6 nearest F in the measured crystal lie at a mean of 2.15 Å, and in the relaxed one the same atoms lie at a mean of 2.22 Å. Either the calculation or the measurement may be at fault, since published coordinates are often much less sure than the cell.", "Measured: volume 14.74 Å³/atom (diffraction)."], "structure": {"cell": {"a": 10.397}, "sites": [["Rb", "4a", 0.0563, 0.0563, 0.0563], ["Rb", "4a", 0.2945, 0.2945, 0.2945], ["Cd", "4a", 0.5773, 0.5773, 0.5773], ["Cd", "4a", 0.8352, 0.8352, 0.8352], ["Be", "12b", 0.0258, 0.7399, 0.1249], ["F", "12b", -0.0038, 0.6011, 0.167], ["F", "12b", 0.0092, 0.8303, 0.242], ["F", "12b", 0.0228, 0.9288, 0.7877], ["F", "12b", 0.0708, 0.164, 0.7507]], "relaxed_in": "r²SCAN", "before_relaxation": {"source": "a measured one from the Crystallography Open Database", "space_group": "P2_13", "cell": {"a": 10.385}, "sites": [["Rb", "4a", 0.068, 0.068, 0.068], ["Rb", "4a", 0.296, 0.296, 0.296], ["Cd", "4a", 0.577, 0.577, 0.577], ["Cd", "4a", 0.842, 0.842, 0.842], ["Be", "12b", 0.033, 0.732, 0.125], ["F", "12b", 0.006, 0.586, 0.164], ["F", "12b", 0.021, 0.809, 0.255], ["F", "12b", 0.029, 0.942, 0.785], ["F", "12b", 0.071, 0.161, 0.746]]}}, "notes_on_the_results": {"notes": ["DFT reaches this structure both by itself and after a learned potential has taken the relaxation's first steps. No distortion of lower symmetry was looked for, except any that an order of spins or orbitals brings, so the crystal may be unstable against one.", "Through its 6 F, each Cd shares corners with 6 Be. Through its 4 F, Be shares corners with 4 Cd. That count leaves out Rb.", "The relaxed crystal is itself among the listed phases, one from the Materials Project, and the Materials Project or the COD lists a sample in its space group.", "No moments survive from a start with parallel spins.", "The band gap is indirect, from X to Γ. The least direct gap lies at Γ."]}, "run_times": {"relaxation_and_ground_state": ["The learned potential PET-MAD, first guess at the structure, which DFT may not use (76 atoms): 24 s on 4 vCPUs (AMD EPYC).", "r²SCAN single point, 3 runs (76 atoms): from 12 s (32 k-points) to 34 s (3×3×3 k-mesh, spin-polarised) on 16 vCPUs, summing to 77 s.", "r²SCAN relaxation, 2 runs (76 atoms, 5 steps): 19 s (2×2×2 k-mesh) and 35 s (3×3×3 k-mesh) on 16 vCPUs (AMD EPYC).", "r²SCAN single point with band energies, 2 runs (76 atoms, 3×3×3 k-mesh): 31 s (bands at 13 k-points) and 37 s (bands at 18 k-points) on 16 vCPUs (AMD EPYC).", "Together these used 55 vCPU-minutes."]}}